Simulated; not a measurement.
{"series": "The resistance of grain boundaries in Ta (bcc): the misorientation of the (310) twin, on other planes through [001]", "what_changes": "the plane's inclination to (310). A member keeps its usual name, which may be another description of the same boundary.", "about": "These values are gathered from the members' own records, and the series may have further members that aren't given here. A pair of members is compared in the methods that have both. The methods disagree on it if two put it in opposite orders, each by more than any stated margin, and it's otherwise too close to tell if one is within that margin. Signs are counted likewise. A percentage is null where the mean size is within the margin. Agreement between methods doesn't show that they're right.", "quantities": [{"quantity": "the specific resistance at 300 K, in fΩ m²", "methods_and_checks": ["Landauer transmission from plane-wave DFT, in r²SCAN, PBEsol, LAK (the meta-GGA of Lebeda, Aschebrock and Kümmel) and PBEsol+SOC (with spin–orbit coupling), across one flat, ordered boundary that r²SCAN relaxed from potentials' proposals. The resistance leaves out the perfect crystals' ballistic one. This method missed its lab check. As a share of what measured polycrystals show for each boundary crossed, which is itself uncertain by up to twofold, the median resistance of clean coincidence boundaries was about 90% in Al, 20% in Cu and 20% in Ni. Against less certain measurements it was about 50% in Au and 80% in Mo. Aluminium's coherent twin resisted 9 times as much as in its one measurement, in each of two programs. Earlier studies by this method missed too, as real boundaries in bulk metals resisted more than the calculated ones."], "members": [{"member": "Σ5 (310)[001] symmetric tilt boundary, at 0.0°", "r²SCAN": 1.32, "PBEsol": 1.22, "LAK": 1.43, "PBEsol+SOC": 1.23}, {"member": "Σ5 (430)/(100)[001] asymmetric tilt boundary, at 18.4°", "r²SCAN": 0.783, "PBEsol": 0.722, "LAK": 0.872, "PBEsol+SOC": 0.734}, {"member": "Σ5 (110)/(7-10)[001] asymmetric tilt boundary, at 26.6°", "note": "The bicrystal in which it was searched was distorted even in its grains' middles, so thicker grains may have another form.", "r²SCAN": 0.831, "PBEsol": 0.767, "LAK": 0.913, "PBEsol+SOC": 0.778}, {"member": "Σ5 (790)/(11 -3 0)[001] asymmetric tilt boundary, at 33.7°", "r²SCAN": 0.792, "PBEsol": 0.725, "LAK": 0.884, "PBEsol+SOC": 0.738}, {"member": "Σ5 (210)[001] symmetric tilt boundary, at 45°", "note": "Its disturbed atoms lie in separate layers, or spread over more than 9 Å, so it may include a fault beside the named boundary, and its values are those of the whole. The bicrystal in which it was searched was distorted even in its grains' middles, so thicker grains may have another form.", "r²SCAN": 1.23, "PBEsol": 1.15, "LAK": 1.37, "PBEsol+SOC": 1.16}], "agreement": {"margin": 0.02, "all methods": {"on_each_member's_sign": {"agree": 5, "disagree": 0}, "on_each_pair's_order": {"agree": 9, "disagree": 0, "too_close_to_tell": 1}}, "PBEsol against r²SCAN": {"on_each_member's_sign": {"agree": 5, "disagree": 0}, "on_each_pair's_order": {"agree": 9, "disagree": 0, "too_close_to_tell": 1}, "mean_difference": -0.0744, "mean_absolute_difference_as_percent_of_the_mean_size": 7.5, "mean_absolute_difference_in_changes_between_members_as_percent_of_their_mean_size": 6.2}, "LAK against r²SCAN": {"on_each_member's_sign": {"agree": 5, "disagree": 0}, "on_each_pair's_order": {"agree": 9, "disagree": 0, "too_close_to_tell": 1}, "mean_difference": 0.103, "mean_absolute_difference_as_percent_of_the_mean_size": 10.4, "mean_absolute_difference_in_changes_between_members_as_percent_of_their_mean_size": 9.1}, "PBEsol+SOC against r²SCAN": {"on_each_member's_sign": {"agree": 5, "disagree": 0}, "on_each_pair's_order": {"agree": 9, "disagree": 0, "too_close_to_tell": 1}, "mean_difference": -0.0632, "mean_absolute_difference_as_percent_of_the_mean_size": 6.4, "mean_absolute_difference_in_changes_between_members_as_percent_of_their_mean_size": 6.5}}}]}